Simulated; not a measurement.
{"formula": "Ba2PbZrO6", "space_group": "Fm-3m", "property": "band gap", "method": {"name": "HSE06, without phonons or spin–orbit coupling, but for the values that name the coupling", "program": "dft", "known_error": "In our tests on 150 semiconductors to which it gave 1 to 4 eV, HSE06 missed the measured gap by 0.3 eV on average, and was up to about 1 eV too narrow in ionic ones."}, "notes": ["The change that spin–orbit coupling makes to the gap is from HSE06 made self-consistent with it."], "values": {"band_gap_eV": 3.84, "gap_type": "indirect", "valence_top_at": "Γ", "conduction_bottom_at": "X", "least_direct_gap_eV": 3.89, "least_direct_gap_at": "X", "band_gap_with_spin_orbit_eV": 3.87, "least_direct_gap_with_spin_orbit_eV": 3.92}, "structure": {"cell": {"a": 8.483}, "sites": [["Ba", "8c", 0.25, 0.25, 0.25], ["Pb", "4a", 0, 0, 0], ["Zr", "4b", 0.5, 0.5, 0.5], ["O", "24e", 0.2544, 0, 0]], "relaxed_in": "r²SCAN", "starting_structure": "a calculated one from the Alexandria database"}, "ground_state": {"method": "r²SCAN", "program": "dft", "energy_above_hull_meV_per_atom": 0, "band_gap_eV": 2.79, "band_gap_with_spin_orbit_eV": 2.81, "magnetic_order": "none"}, "run_times": {"this_property": ["HSE06 single point (10 atoms, 4×4×4 k-mesh): 8 s on 16 vCPUs (Intel Xeon).", "HSE06 single point with band energies (10 atoms, 3×3×3 k-mesh, bands at 1 k-point): 7 s on 16 vCPUs (Intel Xeon).", "HSE06+SOC single point with band energies (10 atoms, 3×3×3 k-mesh, bands at 1 k-point): 50 s on 16 vCPUs (Intel Xeon).", "Together these used 17 vCPU-minutes."]}}